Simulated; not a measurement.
{"formula": "C11H8Cl2CuN2O", "space_group": "P-1", "property": "electric field gradients and quadrupole couplings", "method": {"name": "r²SCAN+rVV10", "program": "dft", "known_error": "In our tests on 74 crystals, none a known magnet or with a U, 83 quadrupole couplings lay typically 10% from the measured ones, but small ones can be far off, and in four salts with nearly degenerate d orbitals Fe's Mössbauer splittings were mostly 1.6 to 3 times too large."}, "notes": ["The gradients are for atoms at rest. Vzz is the tensor's principal value of largest size. A coupling is the size of eQVzz/h, for the isotope's tabulated quadrupole moment Q (Stone, IAEA, INDC(NDS)-0833, 2021). A site's number counts its element's sites in the structure's order.", "The gradients are those of the magnetic state, whose order, uneven filling of the orbitals or slight distortion can give a site a gradient or an asymmetry that the structure's symmetry forbids. Where it makes a site's atoms differ, the largest is given. An NQR line leaves out the hyperfine field of that order, which would split it.", "Our tests had no ²H, and no ¹⁴N in a molecule. Where water or a CH₃, NH₃ or NH₄ group turns, a measured coupling is an average, and can be far smaller.", "The remaining notes are on the crystal's structure and ground state.", "r²SCAN binds monovalent Cu in halides too weakly against divalent Cu and the metal, by 0.3 to 0.5 eV for each Cu atom in our tests against measurement. So it makes the real CuCl, CuBr and CuI unstable, and halides with less Cu too stable.", "Without a U, the gap in r²SCAN+rVV10 of a compound with moments on an open d shell can be several times too narrow.", "r²SCAN+rVV10 can choose the wrong magnetic order, or give one to a crystal that really has none."], "caution": "Some of these results are doubtful; see the notes after them.", "values": {"sites": {"N1": {"Vzz_1e21_V_per_m2": -5.77, "asymmetry": 0.12, "isotope": "14N", "quadrupole_coupling_size_MHz": 2.85, "highest_NQR_line_MHz": 2.22}, "N2": {"Vzz_1e21_V_per_m2": -6.0, "asymmetry": 0.14, "isotope": "14N", "quadrupole_coupling_size_MHz": 2.97, "highest_NQR_line_MHz": 2.33}, "H1": {"Vzz_1e21_V_per_m2": 2.89, "asymmetry": 0.05, "isotope": "2H", "quadrupole_coupling_size_MHz": 0.199, "highest_NQR_line_MHz": 0.152}, "H2": {"Vzz_1e21_V_per_m2": 2.81, "asymmetry": 0.08, "isotope": "2H", "quadrupole_coupling_size_MHz": 0.194, "highest_NQR_line_MHz": 0.149}, "H3": {"Vzz_1e21_V_per_m2": 2.82, "asymmetry": 0.09, "isotope": "2H", "quadrupole_coupling_size_MHz": 0.195, "highest_NQR_line_MHz": 0.15}, "H4": {"Vzz_1e21_V_per_m2": 2.78, "asymmetry": 0.05, "isotope": "2H", "quadrupole_coupling_size_MHz": 0.192, "highest_NQR_line_MHz": 0.147}, "H5": {"Vzz_1e21_V_per_m2": 2.85, "asymmetry": 0.04, "isotope": "2H", "quadrupole_coupling_size_MHz": 0.197, "highest_NQR_line_MHz": 0.149}, "H6": {"Vzz_1e21_V_per_m2": 2.86, "asymmetry": 0.05, "isotope": "2H", "quadrupole_coupling_size_MHz": 0.198, "highest_NQR_line_MHz": 0.151}, "H7": {"Vzz_1e21_V_per_m2": 2.79, "asymmetry": 0.04, "isotope": "2H", "quadrupole_coupling_size_MHz": 0.193, "highest_NQR_line_MHz": 0.146}, "H8": {"Vzz_1e21_V_per_m2": 2.81, "asymmetry": 0.06, "isotope": "2H", "quadrupole_coupling_size_MHz": 0.194, "highest_NQR_line_MHz": 0.149}, "Cu": {"Vzz_1e21_V_per_m2": -11.2, "asymmetry": 0.21, "Vzz_axis": "at 86° to its shortest bond (to N)", "isotope": "63Cu", "quadrupole_coupling_size_MHz": 59.7, "highest_NQR_line_MHz": 30.1}, "C1": {"Vzz_1e21_V_per_m2": 3.12, "asymmetry": 0.18}, "C2": {"Vzz_1e21_V_per_m2": 2.08, "asymmetry": 0.91}, "C3": {"Vzz_1e21_V_per_m2": 3.62, "asymmetry": 0.91}, "C4": {"Vzz_1e21_V_per_m2": 4.26, "asymmetry": 0.08}, "C5": {"Vzz_1e21_V_per_m2": 4.58, "asymmetry": 0.03}, "C6": {"Vzz_1e21_V_per_m2": 3.45, "asymmetry": 0.09}, "C7": {"Vzz_1e21_V_per_m2": 2.21, "asymmetry": 0.86}, "C8": {"Vzz_1e21_V_per_m2": 3.18, "asymmetry": 0.91}, "C9": {"Vzz_1e21_V_per_m2": 3.43, "asymmetry": 0.21}, "C10": {"Vzz_1e21_V_per_m2": 3.26, "asymmetry": 0.06}, "C11": {"Vzz_1e21_V_per_m2": 4.12, "asymmetry": 0.04}, "O": {"Vzz_1e21_V_per_m2": -17.8, "asymmetry": 0.25, "isotope": "17O", "quadrupole_coupling_size_MHz": 11.0, "highest_NQR_line_MHz": 3.27}, "Cl1": {"Vzz_1e21_V_per_m2": 12.9, "asymmetry": 0.34, "isotope": "35Cl", "quadrupole_coupling_size_MHz": 25.6, "highest_NQR_line_MHz": 13.0}, "Cl2": {"Vzz_1e21_V_per_m2": 11.3, "asymmetry": 0.56, "isotope": "35Cl", "quadrupole_coupling_size_MHz": 22.3, "highest_NQR_line_MHz": 11.7}}}, "structure": {"cell": {"a": 7.202, "b": 8.453, "c": 9.869, "alpha": 86.02, "beta": 70.46, "gamma": 75.18}, "sites": [["N", "2i", 0.0375, 0.2493, 0.148], ["N", "2i", 0.2283, 0.9642, 0.259], ["H", "2i", 0.0193, 0.4602, 0.6165], ["H", "2i", 0.132, 0.7449, 0.9835], ["H", "2i", 0.2237, 0.731, 0.2156], ["H", "2i", 0.2829, 0.6131, 0.4381], ["H", "2i", 0.289, 0.0939, 0.5514], ["H", "2i", 0.3054, 0.3249, 0.7073], ["H", "2i", 0.3215, 0.8001, 0.6122], ["H", "2i", 0.3676, 0.4754, 0.8921], ["Cu", "2i", 0.2274, 0.0343, 0.0604], ["C", "2i", 0.0496, 0.5179, 0.6986], ["C", "2i", 0.0687, 0.3272, 0.2497], ["C", "2i", 0.1145, 0.6781, 0.9012], ["C", "2i", 0.2102, 0.4444, 0.7477], ["C", "2i", 0.2167, 0.2444, 0.3245], ["C", "2i", 0.2444, 0.5269, 0.85], ["C", "2i", 0.2466, 0.0643, 0.3509], ["C", "2i", 0.2395, 0.8069, 0.2929], ["C", "2i", 0.2786, 0.0085, 0.4792], ["C", "2i", 0.2725, 0.7423, 0.4183], ["C", "2i", 0.2936, 0.8449, 0.5133], ["O", "2i", 0.2817, 0.3261, 0.3866], ["Cl", "2i", 0.1752, 0.0712, 0.8451], ["Cl", "2i", 0.4818, 0.8023, 0.9702]], "relaxed_in": "r²SCAN+rVV10", "starting_structure": "a measured one from the Crystallography Open Database"}, "ground_state": {"method": "r²SCAN+rVV10", "program": "dft", "energy_above_hull_meV_per_atom": 278, "magnetic_order": "ferromagnetic", "kind_of_order_is_decided_in_this_method": false}, "notes_on_the_results": {"notes": ["By Löwdin's projections, Cu's d orbitals hold 9.38 electrons, and dxy + dx²−y² − (dxz + dyz)/2 − dz² is −0.54, with z along the axis of Vzz. These counts move charge from anions to cations, so they compare only between sites with like neighbours, and to about 0.03 electron. A positive imbalance makes Vzz more positive, but uneven p orbitals, which aren't counted, often outweigh it.", "Where the asymmetry is near 1, Vzz's sign and axis say little.", "The remaining notes are on the crystal's structure and ground state.", "Its volume ends 5% smaller than in the measured structure from which it began. The calculation leaves out thermal and zero-point expansion.", "The magnetic order is undecided, since the lowest states are too close to rank with confidence.", "The gap depends on the order: in r²SCAN+rVV10 and on the same k-points, another state, with opposed spins and no net moment, has a gap that is 0.08 eV wider."]}, "run_times": {"this_property": ["r²SCAN+rVV10 single point with electric field gradients (50 atoms, 96 k-points, spin-polarised): 94 s on 16 vCPUs (Intel Xeon).", "r²SCAN+rVV10 single point (50 atoms, 96 k-points, spin-polarised): 1.9 min on 16 vCPUs (AMD EPYC).", "Together these used 56 vCPU-minutes."]}}